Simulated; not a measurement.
{"series": "Guests making the same hops into vacancies of amorphous W₆₄B₂₀N₁₆, in which only the guest changes", "guest": "Bi", "host": "amorphous W₆₄B₂₀N₁₆", "what": "One Bi atom on a site of W, hopping into a vacancy of that site's element beside it. A real glass needn't diffuse by vacancies, which can close up, above all when it's warm.", "method": "Plane-wave PAW DFT in our DFT code, in neutral cells at the host's own lattice, with a Gaussian smearing of 0.1 eV and no vibrational terms. r²SCAN relaxed the atoms to about 0.025 eV/Å, and ran climbing-image elastic bands to 0.06, at the one k-point (¼, ¼, ¼) and without the program's default test that a top has only one unstable direction. Its energies are single points with a search for lower electronic states, on a shifted 2×2×2 mesh, with a smooth cutoff centred on 510 eV, and are extrapolated to no smearing. PBEsol and RPBE have the same structures, scaled to the host's volume in that functional, with no relaxation or search of their own, so a very low barrier can come out negative. They start from r²SCAN's state, or for a foreign guest from V to Ni afresh, with a moment on it.", "search": "The learned potential PET-MAD-S 1.6 tried 24 random vacancies, each with up to three of its nearest like atoms. 24 stayed open at both ends of a hop with a barrier, and each took its easiest such hop. r²SCAN ran 12 of them for the host's own atom, and these are among those that it confirmed. So they aren't a fair sample of all its sites, and probably favour that atom over a guest. A guest starts from that atom's band. The potential also relaxed three bowed paths for it, and r²SCAN ran the lowest that went another way, if that was about as low. Other neighbours' hops, and the vacancy's way back round the guest, weren't tried.", "definitions": "The substitution energy is that of exchanging a host atom for the guest, with both elements as reservoirs. It and the binding count from any lower state to which the host relaxed once its atom was put back (host_settled_by_eV). A vacancy's formation energy is against its own element too. The binding is positive where the guest makes the vacancy cheaper to form. The barrier is the path's top over its start. The activation over the host's own atom is the guest's barrier, less that atom's on the same hop and less the binding. An element's reference is its crystal, relaxed in each functional: rhombohedral Bi; body-centred cubic W. A rate is (kT/h) exp(−barrier/kT), with that prefactor assumed, for a guest that is already at the start. It ignores the hop back, and so is no rate of diffusion. Neighbours lie within 0.45 Å of the sum of the two covalent radii. Charges and volumes are Bader's, and are null where the program warned of unstable basins at or beside the guest, and for Be, whose charges proved erratic. Moments are Hirshfeld's, and in a host that is otherwise no magnet a small one on the cell alone may be an artefact. atoms_near lists those within 3.6 Å of the guest, by their x, y and z from it in Å. band is at the one k-point, and gives each image's distance of the guest from its start in Å, and its energy in eV. Of the other bands, an unfinished one was usually stopped as too high, so its top is no saddle, and one to no well ends under 0.05 eV below its top. band's_warnings are the program's own codes. estimated_change_at_a_relaxed_volume_eV comes from the pressures and the bulk modulus, and isn't included in any value.", "lab_check": "This sort of host hasn't been checked. In metallic glasses, changes between guests in the main method's mean activation over the host's own atom missed those in measured activation energies of diffusion by 105% of their size.", "known_errors": "Sites differ, and one guest's barriers in one host scatter by a median 60% of their mean. A missed path leaves a barrier too high. Twice as many bowed paths from another seed moved 48 barriers by a mean of 0.000 eV (0.0% of their mean size). Going from the one k-point to the mesh moved 1309 barriers of voids and vacancies by a mean of 0.05 eV (5% of their mean size), and a 3×3×3 mesh then moved 16 voids' barriers by a mean of 0.02 eV (1% of their mean size). VASP's r²SCAN, on the same structures, differed from 23 barriers by a mean of 0.005 eV (0.5% of their mean size). The test of a top's order left 13 voids' barriers unchanged, 12 of them in metallic glasses. Three more, in trial cells of nitrides, gave no comparison, as the repeat found a lower start. No larger cell was tried.", "the_host": {"cells": "3 periodic cells with no surface, chosen from four or five for a low energy and no strong Bragg peak, though so small a cell can be partly ordered or demixed. Learned potentials quenched them from the melt (NEP89, under 1 GPa, at about 10 and 200 K/ps; PET-MAD-S 1.6 at about 400 K/ps), with springs to keep hot anions from pairing. The learned PET-MAD-S 1.6 annealed each briefly and kept whichever of 630 or more local disturbances, swaps of unlike atoms among them, lowered it, and r²SCAN relaxed it to about zero stress. Such a glass can still settle further, and a deposited film can be more porous, less pure or crystalline.", "atoms_in_a_cell": {"B": 22, "N": 18, "W": 70}, "in_r²SCAN_without_spin": {"density_g_cm3": 16.06, "one_cell's_rough_bulk_modulus_GPa": 290, "states_at_the_Fermi_level_per_eV_and_atom": 0.43, "mean_Bader_charges_e": {"B": -0.95, "N": -1.54, "W": 0.7}}}, "over_the_hops": {"on_W_sites": {"substitution_energy_eV": {"count": 4, "mean": {"r²SCAN": 4.38, "PBEsol": 4.07, "RPBE": 4.14}, "r²SCAN's_range": [3.0, 5.78], "r²SCAN's_standard_error": 0.58, "methods'_agreement_beyond_0.05_eV": {"on_each_member's_sign": {"agree": 4, "disagree": 0}, "on_each_pair's_order": {"agree": 6, "disagree": 0}}}, "binding_to_the_vacancy_eV": {"count": 1, "mean": {"r²SCAN": 1.44, "PBEsol": 1.4, "RPBE": 1.42}, "methods'_agreement_beyond_0.05_eV": {"on_each_member's_sign": {"agree": 1, "disagree": 0}}}, "barrier_eV": {"count": 1, "mean": {"r²SCAN": 0.19, "PBEsol": 0.01, "RPBE": 0.1}, "methods'_agreement_beyond_0.05_eV": {"on_each_member's_sign": {"agree": 0, "disagree": 0, "too_close_to_tell": 1}}}, "activation_over_the_host's_own_atom_eV": {"count": 1, "mean": {"r²SCAN": -2.02, "PBEsol": -2.12, "RPBE": -1.96}, "methods'_agreement_beyond_0.05_eV": {"on_each_member's_sign": {"agree": 1, "disagree": 0}}}}}, "hops": [{"hop": 1, "cell": 2, "between_sites_of": "W", "no_barrier": "The guest hardly rests at its start, as its path rises by under 0.05 eV, on the band or in the single points.", "no_binding": "The guest's places with and without the vacancy are 1.0 Å apart, so the difference between two sites might count as binding.", "substitution_energy_eV": {"r²SCAN": 4.07, "PBEsol": 3.68, "RPBE": 3.85}, "barrier_of_the_host's_own_atom_eV": {"r²SCAN": 1.01, "PBEsol": 0.71, "RPBE": 0.78}, "vacancy's_formation_energy_with_no_guest_eV": {"r²SCAN": 1.49, "PBEsol": 1.82, "RPBE": 1.51}, "in_r²SCAN": {"with_no_vacancy": {"distance_from_the_site_Å": 0.2, "neighbours": {"B": {"count": 2, "shortest_Å": 2.46, "mean_Å": 2.51}, "N": {"count": 1, "shortest_Å": 2.32, "mean_Å": 2.32}, "W": {"count": 10, "shortest_Å": 2.74, "mean_Å": 3.07}}, "charge_e": 0.48, "volume_Å³": 17.7, "moment_μB": 0.0}, "at_the_start": {"neighbours": {"B": {"count": 2, "shortest_Å": 2.44, "mean_Å": 2.49}, "W": {"count": 8, "shortest_Å": 2.75, "mean_Å": 3.02}}, "charge_e": 0.41, "volume_Å³": 19.3, "moment_μB": 0.0, "atoms_near": "B -0.46 2.31 -0.63; B -1.94 0.18 1.64; W 1.21 -0.41 -2.43; N 2.41 -1.16 -0.64; N -1.15 -0.74 -2.40; W -0.68 2.24 1.55; N 0.39 -2.85 0.15; W 0.06 -0.09 2.91; W -1.40 -2.28 1.17; W 1.76 -1.91 1.39; W -0.98 1.42 -2.69; B 2.34 0.05 2.25; W -2.71 1.88 0.01; W -2.60 -1.67 -1.15; B 2.46 1.94 -1.21"}}}, {"hop": 2, "cell": 2, "between_sites_of": "W", "no_barrier": "From both sites the guest relaxed to within 1 Å of one place, so it makes no hop between them.", "no_binding": "The guest's places with and without the vacancy are 2.3 Å apart, so the difference between two sites would count as binding.", "doubts": ["At the start, the guest lies over 1 Å from its place in the hop of the host's own atom."], "substitution_energy_eV": {"r²SCAN": 4.69, "PBEsol": 4.5, "RPBE": 4.47}, "barrier_of_the_host's_own_atom_eV": {"r²SCAN": 1.18, "PBEsol": 1.02, "RPBE": 1.04}, "vacancy's_formation_energy_with_no_guest_eV": {"r²SCAN": 1.67, "PBEsol": 1.92, "RPBE": 1.61}, "in_r²SCAN": {"with_no_vacancy": {"distance_from_the_site_Å": 0.2, "neighbours": {"B": {"count": 3, "shortest_Å": 2.6, "mean_Å": 2.68}, "N": {"count": 1, "shortest_Å": 2.35, "mean_Å": 2.35}, "W": {"count": 10, "shortest_Å": 2.69, "mean_Å": 2.94}}, "charge_e": 0.33, "volume_Å³": 17.3, "moment_μB": 0.0}, "at_the_start": {"neighbours": {"B": {"count": 2, "shortest_Å": 2.41, "mean_Å": 2.52}, "W": {"count": 9, "shortest_Å": 2.73, "mean_Å": 3.05}}, "charge_e": 0.22, "volume_Å³": 21.0, "moment_μB": 0.0, "atoms_near": "B -0.53 1.87 1.44; B -1.00 -1.88 -1.54; W -2.59 -0.89 -0.02; W 2.50 -1.12 0.41; N 2.22 0.29 1.79; W 2.01 1.25 -1.65; W -2.42 1.86 0.21; W 0.37 3.06 -0.11; N 0.79 0.36 -3.01; W 1.51 -1.54 -2.30; W -1.68 0.48 2.63; W 0.58 -3.09 -0.43; N 0.07 -2.96 1.54; W 1.20 1.76 2.71"}}}, {"hop": 3, "cell": 3, "between_sites_of": "W", "doubts": ["Some of these results are doubtful; see the notes after them."], "barrier_eV": {"r²SCAN": 0.19, "PBEsol": 0.01, "RPBE": 0.1}, "end_over_start_eV": {"r²SCAN": 0.12, "PBEsol": -0.09, "RPBE": 0.04}, "substitution_energy_eV": {"r²SCAN": 3.0, "PBEsol": 2.85, "RPBE": 2.89}, "binding_to_the_vacancy_eV": {"r²SCAN": 1.44, "PBEsol": 1.4, "RPBE": 1.42}, "activation_over_the_host's_own_atom_eV": {"r²SCAN": -2.02, "PBEsol": -2.12, "RPBE": -1.96}, "barrier_of_the_host's_own_atom_eV": {"r²SCAN": 0.77, "PBEsol": 0.74, "RPBE": 0.65}, "vacancy's_formation_energy_with_no_guest_eV": {"r²SCAN": 1.85, "PBEsol": 2.05, "RPBE": 1.83}, "log10_of_the_hop's_rate_per_s": {"100 °C": {"r²SCAN": 10.4, "PBEsol": 12.7, "RPBE": 11.5, "spread": 2.3}, "400 °C": {"r²SCAN": 11.7, "PBEsol": 13.0, "RPBE": 12.4, "spread": 1.3}}, "in_r²SCAN": {"with_no_vacancy": {"distance_from_the_site_Å": 0.6, "neighbours": {"N": {"count": 1, "shortest_Å": 2.63, "mean_Å": 2.63}, "W": {"count": 9, "shortest_Å": 2.67, "mean_Å": 2.88}}, "charge_e": -0.02, "volume_Å³": 19.2, "moment_μB": 0.0}, "at_the_start": {"neighbours": {"W": {"count": 9, "shortest_Å": 2.68, "mean_Å": 3.0}}, "charge_e": -0.03, "volume_Å³": 21.6, "moment_μB": 0.0, "atoms_near": "N -0.79 1.98 -1.61; W -0.07 -2.65 -0.37; W -0.01 -1.62 2.25; W -0.31 1.07 2.59; W 0.90 2.61 0.63; W -1.83 2.25 0.05; W 2.34 -1.73 0.34; N 1.81 0.84 -2.15; W 2.94 0.92 -0.33; B 1.51 -2.10 -1.88; W -2.51 -1.84 -1.39; W -2.17 0.83 -2.64; N 3.21 -0.16 1.50; W 0.91 -0.52 -3.43"}, "at_the_top": {"neighbours": {"W": {"count": 9, "shortest_Å": 2.62, "mean_Å": 3.01}}, "charge_e": 0.0, "volume_Å³": 21.8, "moment_μB": 0.0, "atoms_near": "W 0.73 -2.48 -0.41; W -1.11 2.47 0.03; W 0.77 -1.46 2.22; N 0.03 2.29 -1.60; W 0.44 1.24 2.49; W -1.83 -1.77 -1.46; W -1.35 1.04 -2.70; W 1.59 2.76 0.45; W -3.28 0.65 -0.59; N 2.52 0.99 -2.13; W 3.08 -1.56 0.29; B -3.14 -1.45 0.42; B 2.27 -1.90 -1.94"}, "moving_most_across_the_top": "the guest", "at_the_end": {"neighbours": {"W": {"count": 11, "shortest_Å": 2.66, "mean_Å": 3.05}}, "charge_e": -0.04, "volume_Å³": 21.5, "moment_μB": 0.0}, "jump_Å": 1.17, "neighbours_left_behind": 2, "other_atoms_that_moved_over_1_Å": [], "band": [[0.0, 0.0], [0.0, -0.01], [0.0, -0.03], [0.2, 0.03], [0.5, 0.14], [0.8, 0.19], [0.9, 0.18], [1.2, 0.15]], "band's_warnings": ["neb_end_point"], "moved_with_spin": false, "rise_in_the_cell's_pressure_from_start_to_top_GPa": -0.39, "estimated_change_at_a_relaxed_volume_eV": {"barrier": 0.0}}, "notes_on_the_results": {"doubts": ["The end lies under 0.05 eV below the top, on the band or in the single points, so the guest may fall straight back."]}}, {"hop": 4, "cell": 3, "between_sites_of": "W", "no_barrier": "From both sites the guest relaxed to within 1 Å of one place, so it makes no hop between them.", "no_binding": "The guest's places with and without the vacancy are 2.3 Å apart, so the difference between two sites would count as binding.", "doubts": ["At the start, the guest lies over 1 Å from its place in the hop of the host's own atom."], "substitution_energy_eV": {"r²SCAN": 5.78, "PBEsol": 5.23, "RPBE": 5.35}, "barrier_of_the_host's_own_atom_eV": {"r²SCAN": 0.58, "PBEsol": 0.49, "RPBE": 0.55}, "vacancy's_formation_energy_with_no_guest_eV": {"r²SCAN": 2.36, "PBEsol": 2.52, "RPBE": 2.25}, "in_r²SCAN": {"with_no_vacancy": {"distance_from_the_site_Å": 0.2, "neighbours": {"B": {"count": 4, "shortest_Å": 2.3, "mean_Å": 2.43}, "W": {"count": 9, "shortest_Å": 2.73, "mean_Å": 3.06}}, "charge_e": 0.33, "volume_Å³": 18.1, "moment_μB": 0.0}, "at_the_start": {"neighbours": {"B": {"count": 2, "shortest_Å": 2.43, "mean_Å": 2.48}, "W": {"count": 9, "shortest_Å": 2.78, "mean_Å": 2.97}}, "charge_e": 0.0, "volume_Å³": 20.5, "moment_μB": 0.0, "atoms_near": "B -1.55 -1.68 0.83; B 1.23 1.86 1.18; W 0.88 -2.52 -0.78; W -0.42 2.80 0.03; W 2.79 -0.08 0.50; W -0.28 -0.87 -2.75; W -2.82 0.33 0.63; W -2.02 1.08 -1.88; W -0.60 1.59 2.46; W 2.17 0.05 -2.16; N -1.00 -2.57 -2.02; W -2.69 -1.71 -1.31; N 3.07 1.54 -0.96; N -2.39 0.59 2.59"}}}], "run_times": ["r²SCAN relaxations and elastic bands in our DFT code, for a hop into a vacancy, 4 runs (109 atoms): 33 to 39 s each on one H200.", "searches for lower electronic states, and single points in r²SCAN, PBEsol and RPBE, in our DFT code, 7 runs (109 to 110 atoms): 34 to 102 s each on one H200.", "a search for paths on the learned potential PET-MAD-S 1.6, 4 runs (109 atoms): 45 to 494 s each on 4 vCPUs (AMD EPYC, Intel Xeon).", "r²SCAN relaxations and elastic bands in our DFT code, for a hop into a vacancy, 4 runs (109 atoms): 17 to 50 s each on one H100.", "searches for lower electronic states, and single points in r²SCAN, PBEsol and RPBE, in our DFT code, 8 runs (109 to 110 atoms): 31 to 101 s each on one H100.", "r²SCAN relaxations in our DFT code, of a guest on the host's site, 4 runs (110 atoms): 166 to 327 s each on 8 vCPUs (AMD EPYC 9755).", "r²SCAN relaxation of an element's crystal in our DFT code, 2 runs (1 to 2 atoms): 9 to 18 s each on 8 vCPUs (AMD EPYC).", "PBEsol relaxation of an element's crystal in our DFT code, 2 runs (1 to 2 atoms): 7 to 12 s each on 8 vCPUs (AMD EPYC).", "RPBE relaxation of an element's crystal in our DFT code, 2 runs (1 to 2 atoms): 8 to 13 s each on 8 vCPUs (AMD EPYC)."]}